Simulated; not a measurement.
{"formula": "K3VS4", "space_group": "Pnma", "property": "relaxed structure and formation energy", "method": {"name": "r²SCAN+rVV10", "program": "dft", "known_error": "On compounds with a large volume per atom in our tests, it missed measured formation enthalpies by 0.06 eV per atom and volumes by 1.7% on average. Its competing phases and elements may have used one too. Put on one zero, their energies agreed within 0.13 meV per atom in nine of ten, but about one magnetic run in fifty ended in another state."}, "notes": ["A learned potential took the relaxation's first steps, and DFT finished it. No distortion of lower symmetry was looked for, except any that an order of spins or orbitals brings, so the crystal may be unstable against one.", "The hull is built from a list of measured and predicted phases of these elements, in the same method. Most of those were relaxed by a learned potential and then loosely by DFT, which in a few left the potential's cell as it was.", "In our tests the cohesive energies of 22 transition metals missed by 0.4 eV per atom on average, and a compound carries its elements' errors in proportion.", "A label such as K1 counts that element's sites, in the structure's order.", "The formation energy is relative to bcc K, bcc V and orthorhombic S₈.", "The gap in r²SCAN+rVV10 is typically 20 to 30% too narrow, by our tests."], "structure": {"cell": {"a": 9.075, "b": 10.456, "c": 9.077}, "sites": [["K", "4c", 0.1398, 0.25, 0.0886], ["K", "8d", 0.0507, 0.5437, 0.2924], ["V", "4c", 0.2163, 0.25, 0.5165], ["S", "4c", -0.0024, 0.25, 0.4232], ["S", "4c", 0.199, 0.25, 0.752], ["S", "8d", 0.1692, 0.5805, 0.9494]], "relaxed_in": "r²SCAN+rVV10", "before_relaxation": {"source": "a measured one from the Crystallography Open Database", "space_group": "Pnma", "cell": {"a": 9.143, "b": 10.59, "c": 9.107}, "sites": [["K", "4c", 0.143, 0.25, 0.088], ["K", "8d", 0.05, 0.542, 0.293], ["V", "4c", 0.215, 0.25, 0.515], ["S", "4c", 0, 0.25, 0.424], ["S", "4c", 0.203, 0.25, 0.747], ["S", "8d", 0.169, 0.594, 0.949]]}}, "values": {"formation_energy_eV_per_atom": -1.392, "energy_above_hull_meV_per_atom": 0, "cohesive_energy_eV_per_atom": 3.89, "band_gap_eV": 1.84, "gap_is_direct": true, "least_direct_gap_eV": 1.84, "density_g_per_cm3": 2.29, "volume_Å3_per_atom": 26.92, "magnetic_order": "none", "dimensions_of_bonding": 3, "is_polar": false, "nearest_neighbours_Å": {"V–S": 2.14, "K–S": 3.1}, "neighbours": {"K1": "7 S at 3.10 to 3.69 Å and 2 K at 3.68 Å [2 more S at 4.11 Å]", "K2": "7 S at 3.15 to 3.39 Å", "V": "4 S (3 at 2.14 and 1 at 2.16 Å) [VS₄ tetrahedron]", "S1": "1 V at 2.16 Å and 6 K at 3.25 to 3.39 Å", "S2": "1 V at 2.14 Å and 5 K (1 at 3.10 and 4 at 3.15 Å)", "S3": "1 V at 2.14 Å and 5 K at 3.19 to 3.69 Å"}, "shortest_distances_of_other_pairs_Å": {"K–V": 3.68}, "lowest_mixture_of_other_formulas": [{"formula": "K2VS3", "space_group": "P-1", "share_of_atoms": 0.75, "formation_energy_eV_per_atom": -1.383, "structure_is_by_analogy": true}, {"formula": "K2S2", "space_group": "P-62m", "share_of_atoms": 0.25, "formation_energy_eV_per_atom": -1.119, "structure_is_from": "the Materials Project"}], "energy_above_that_mixture_meV_per_atom": -75}, "measured": ["Measured at an unlisted temperature: a = 9.143 Å, b = 10.590 Å and c = 9.107 Å (Koninklijke Nederlandse Akademie van Wetenschappen, Series B: Physical Sciences: Proceedings 67, 178, 1964; COD 1539572). The relaxed volume is 2.3% smaller. In the measured cell, the relaxed fractional coordinates put every atom within 0.15 Å of its measured place. One V atom's 4 nearest S in the measured crystal lie at a mean of 2.09 Å, and in the relaxed one the same atoms lie at a mean of 2.15 Å. Either the calculation or the measurement may be at fault, since published coordinates are often much less sure than the cell.", "Measured: volume 27.56 Å³/atom (diffraction)."], "notes_on_the_results": {"notes": ["Learned potentials relaxed some other structures of this formula and put them higher, and DFT didn't calculate them. The nearest is in space group I-42m, and is estimated to lie about 150 meV per atom higher.", "The relaxed crystal is itself among the listed phases, one from the Materials Project, and the Materials Project or the COD lists a sample in its space group.", "No moments survive from a start with parallel spins.", "The band gap is direct, at Γ."]}, "run_times": {"relaxation_and_ground_state": ["The learned potential PET-OMat, first guess at the structure, which DFT may not use (32 atoms): 10 s on 4 vCPUs (AMD EPYC).", "r²SCAN+rVV10 single point, 2 runs (32 atoms): 18 s (3×3×3 k-mesh, spin-polarised) and 20 s (54 k-points) on 16 vCPUs (AMD EPYC).", "r²SCAN+rVV10 relaxation (32 atoms, 3×3×3 k-mesh, 6 steps): 20 s on 16 vCPUs (AMD EPYC).", "r²SCAN+rVV10 single point with band energies, 2 runs (32 atoms, 3×3×3 k-mesh): 15 s (bands at 4 k-points) and 35 s (bands at 47 k-points) on 16 vCPUs (AMD EPYC).", "Together these used 29 vCPU-minutes."]}}